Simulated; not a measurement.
{"series": "Si2H6* → 2 SiH3* on NiSi(111)", "what_changes": "the layer that covers the face", "about": "These values are gathered from the members' own records, and the series may have further members that aren't given here. A pair of members is compared in the methods that have both. The methods disagree on it if two put it in opposite orders, each by more than any stated margin, and it's otherwise too close to tell if one is within that margin. Signs are counted likewise. A percentage is null where the mean size is within the margin. Agreement between methods doesn't show that they're right.", "quantities": [{"quantity": "the top above the free molecule, in eV", "methods_and_checks": ["Plane-wave PAW DFT. rev-vdW-DF2 made the structures and vibrations, from starts that learned potentials proposed, and r²SCAN+rVV10, optB88-vdW and RPBE are single points on those structures. optB88-vdW is close kin to rev-vdW-DF2, so their agreement shows little. RPBE has no dispersion, so it binds large fragments too weakly, to the slab and to each other. A star marks what is adsorbed. Energies are electronic, with no zero-point energy unless they say so. PET-MAD ran with D3 dispersion. A covered cell keeps its whole layer, and no barrier to getting through that is counted. Against 15 barriers of small molecules on Ru, Rh, Ir and NiAl, derived from measurements (three are those of functionals that match molecular beams, one of them RPBE), the mean absolute error was 0.41 eV (46% of the mean size) in rev-vdW-DF2, 0.50 (55%) in r²SCAN+rVV10, 0.35 (39%) in optB88-vdW and 0.16 (18%) in RPBE. On average rev-vdW-DF2 put the 7 from the gas 0.56 eV (77%) too low, the 5 splittings on the surface 0.29 eV (31%) too low and the 3 recombinations 0.28 eV (22%) too high. In rev-vdW-DF2, 29 differences between them of over 0.2 eV (0.87 on average) were 58% off, and 86% had the right sign. So rev-vdW-DF2 missed our pass mark (0.2 eV and 25%, with differences under 50% off and 85% right in sign). RPBE met it. Trends between faces are barely tested. No measured case had a halogen, a precursor or a large ligand, or was on Mo or a silicide. That check is of clean faces. Among spectators only two values were checked, water's binding among O on Ru and CO's barrier to burning among O on Rh (with 0.44 of a layer, against the measured 0.5), and the mean absolute error was 0.18 eV (20% of the mean size) in rev-vdW-DF2, 0.33 (37%) in r²SCAN+rVV10, 0.18 (21%) in optB88-vdW and 0.27 (30%) in RPBE. These are too few for a pass."], "members": [{"member": "none", "rev-vdW-DF2": 0.08, "r²SCAN+rVV10": -0.07, "optB88-vdW": 0.28, "RPBE": 1.0}, {"member": "iPr-dad*, 1 in the cell, or 0.6 a nm² (iPr-dad is 1,4-diisopropyl-1,4-diazabutadiene, C8H16N2)", "note": "Its own record lists doubts.", "rev-vdW-DF2": -0.02, "r²SCAN+rVV10": -0.14, "optB88-vdW": 0.14, "RPBE": 1.02}, {"member": "iPr-amd*, 2 in the cell, or 1.3 a nm² (iPr-amd is N,N'-diisopropylacetamidinate, C8H17N2)", "note": "Its own record lists doubts.", "rev-vdW-DF2": 0.11, "r²SCAN+rVV10": -0.04, "optB88-vdW": 0.28, "RPBE": 1.44}, {"member": "CH2CHCH2*, 2 in the cell, or 1.7 a nm²", "note": "The Si–Si distance is already 3.15 Å in the minimum before this saddle, which is past what counts as a bond. Its own record lists doubts.", "r²SCAN+rVV10": -0.46, "optB88-vdW": -0.34, "RPBE": 0.66}, {"member": "(Cp)*, 3 in the cell, or 1.9 a nm² (Cp is cyclopentadienyl, C5H5)", "note": "On the lowest proposed path DFT couldn't converge this step's saddle, so the barrier is only an estimate, which may be too high or too low. Its own record lists doubts.", "rev-vdW-DF2": 0.07, "r²SCAN+rVV10": -0.1, "optB88-vdW": 0.08, "RPBE": 0.88}, {"member": "(EtCp)*, 3 in the cell, or 1.9 a nm² (EtCp is ethylcyclopentadienyl, C7H9)", "note": "On the lowest proposed path DFT found no saddle, and its start relaxed straight to the products. Its own record lists doubts.", "rev-vdW-DF2": -0.01, "r²SCAN+rVV10": -0.2, "optB88-vdW": 0.24, "RPBE": 1.25}, {"member": "Me-amd*, 3 in the cell, or 1.9 a nm² (Me-amd is N,N'-dimethylacetamidinate, C4H9N2)", "note": "On the lowest proposed path DFT found no saddle, and its start relaxed straight to the products. Its own record lists doubts.", "rev-vdW-DF2": -0.04, "r²SCAN+rVV10": -0.18, "optB88-vdW": 0.13, "RPBE": 1.01}, {"member": "dmap*, 3 in the cell, or 1.9 a nm² (dmap is 1-dimethylamino-2-propoxide, C5H12NO)", "note": "Its own record lists doubts. ", "rev-vdW-DF2": 0.05, "r²SCAN+rVV10": -0.15, "optB88-vdW": 0.15, "RPBE": 1.09}, {"member": "PF3*, 3 in the cell, or 2.6 a nm²", "note": "Its own record lists doubts. ", "rev-vdW-DF2": 0.26, "r²SCAN+rVV10": 0.21, "optB88-vdW": 0.35, "RPBE": 1.52}, {"member": "Si*, 3 in the cell, or 2.6 a nm²", "note": "Its own record lists doubts.", "rev-vdW-DF2": 0.28, "r²SCAN+rVV10": 0.25, "RPBE": 1.29}, {"member": "Cl*, 8 in the cell, or 6.9 a nm²", "note": "On the lowest proposed path DFT couldn't converge this step's saddle, so the barrier is only an estimate, which may be too high or too low. Its own record lists doubts. ", "rev-vdW-DF2": 0.79, "r²SCAN+rVV10": 0.5, "optB88-vdW": 1.0, "RPBE": 2.23}, {"member": "CO*, 10 in the cell, or 8.6 a nm²", "note": "Its own record lists doubts. ", "rev-vdW-DF2": 1.57, "r²SCAN+rVV10": 1.48, "optB88-vdW": 1.68, "RPBE": 3.35}]}]}